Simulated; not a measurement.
{"formula": "OsS2", "space_group": "Pa-3", "property": "band gap under pressure", "method": {"name": "r²SCAN, from cells of slightly less and more volume with the shape and atoms relaxed, at 0 K", "program": "dft", "known_error": "In our tests of r²SCAN on nine mostly stiff crystals without moments, the gap's dE/d ln V was on average 1.0 eV from the measured one and its dE/dP 7 meV per GPa, though a soft crystal's error per GPa can be many times that."}, "notes": ["The remaining notes are on the crystal's structure and ground state.", "The ground state's two gaps alone don't show whether spin–orbit coupling has inverted the bands."], "caution": "Some of these results are doubtful; see the notes after them.", "values": {"gap_slope_with_pressure_meV_per_GPa": 4.2, "gap_slope_with_log_volume_eV": -0.87, "least_direct_gap_slope_with_log_volume_eV": -1.12, "hydrostatic_bulk_modulus_GPa": 208}, "structure": {"cell": {"a": 5.639}, "sites": [["Os", "4a", 0, 0, 0], ["S", "8c", 0.385, 0.385, 0.385]], "relaxed_in": "r²SCAN", "starting_structure": "a measured one from the Crystallography Open Database"}, "ground_state": {"method": "r²SCAN", "program": "dft", "energy_above_hull_meV_per_atom": 0, "band_gap_eV": 0.14, "band_gap_with_spin_orbit_eV": 0.07, "magnetic_order": "none"}, "notes_on_the_results": {"notes": ["With 1% less and more volume (steps of 0.01 in ln V), and the shape and atoms relaxed, the pressure changes by +2.13 and −2.03 GPa, which is a bulk modulus of 208 GPa.", "The r²SCAN gap changes by +9 meV when squeezed and by −9 meV when stretched, so dE/d ln V is −0.87 eV and dE/dP is 4.2 meV per GPa.", "The least direct gap changes by +11 meV when squeezed and by −11 meV when stretched, so its dE/d ln V is −1.12 eV and its dE/dP is 5.4 meV per GPa.", "A slope of under 1 eV in the volume is within the method's error, so even its sign is unsure.", "Spin–orbit coupling more than halves the gap in r²SCAN, so these values, which leave it out, may be far off.", "The remaining notes are on the crystal's structure and ground state.", "Learned potentials relaxed some other structures of this formula and put them higher, and DFT didn't calculate them, so one may still be lower.", "In r²SCAN, a gap as narrow as this crystal's is often half the real one, or less."]}, "run_times": {"this_property": ["r²SCAN relaxation in a fixed cell, 3 runs (12 atoms, 250 k-points): from 5 s (1 step) to 9 s (3 steps) on 16 vCPUs (AMD EPYC), summing to 22 s.", "r²SCAN single point with band energies, 3 runs (12 atoms, 128 k-points, bands at 60 k-points): 11 to 13 s each on 4 vCPUs (AMD EPYC), summing to 35 s.", "Together these used 8.2 vCPU-minutes."]}}